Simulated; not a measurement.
{"kind": "a ferroelectric domain wall's energy and its barrier to moving", "material": "HfO₂", "phase": "the polar orthorhombic phase (Pca2₁), with its long axis a, its polar and spacer layers of oxygen stacked along b, and its polar axis c. Its non-polar parent is taken as the cubic fluorite", "condition": "a bulk crystal strained across its polar axis, by 0% along a and +3% along b, with c relaxed, as in a film", "wall": "180° wall on (010), with the tetragonal pattern kept and the polar layers shifted by half a cell", "domains": "B is A under the operation (a,−b,−c) about a cation's site of the cubic fluorite. The tetragonal pattern is the oxygen columns' alternating shift along a.", "route": "As the wall moves, each oxygen stays within its own tetrahedron of cations.", "method": "Plane-wave PAW DFT at 0 K, with no applied field and no zero-point energy, in our DFT code, whose builds are named with the runs below. The main method is r²SCAN+rVV10, on whose forces the structures were relaxed. The periodic cell has 132 sites and two walls, and is 57 Å long. Its first two vectors are the single domain's, and its third was free, under that domain's own stress, so that the energies are enthalpies. The two domains were joined at a plane and relaxed, from 1 start. The learned potential PET-MAD then relaxed 15 shaken or shifted copies of one wall, and DFT tried 1 of the other forms that it found. The step is a climbing elastic band of 7 images, on which one wall moves by 5.17 Å to its next like place, everywhere at once. PET-MAD relaxed 6 starting paths, and DFT 1 of them, with steps that the potential proposed. For those starts and steps, a rough term for long-range electric fields was added to the potential. All that was done again in r²SCAN and PBEsol, each from its own relaxed crystal. The values in LDA and HSE06 are single points on the main method's structures, stretched to each one's own lattice, which tend to agree better than separate relaxations would. Our DFT code's energies are on a 4×4×1 k-mesh through Γ, where the relaxations had it shifted, at a cutoff of 540 eV (510 in HSE06). Its search for lower electronic states was on for each of those points, which were closed shells, without spin. A real wall moves far more easily, by small nuclei and with the help of heat.", "numerical_checks": "In a few early wurtzites and PbTiO₃, VASP's wall energies and barriers on the same structures lay within 3% of these. In 19 walls a search three times as wide changed no energy by over 0.1%, and lowered no barrier by over 3.4 mJ/m² (7%). In short cells of 17 wurtzites and PbTiO₃ the RPA's wall energies lay 3 to 14% over r²SCAN's, and its barriers within 9%. In AgI, CuI and CuBr its energies were 25 to 290% higher, and its barriers up to 41%. In nine fluorites its energies lay within 3%, but for the Pbca wall's, which were about 10 mJ/m² (35 to 71%) lower, and its barriers were up to 54% higher. In longer cells GaN's values moved by under 1%, and the energy and barrier of PbTiO₃'s 90° wall by 1.5 and 11%.", "series": ["The 180° wall on (010), with the tetragonal pattern kept and the polar layers shifted by half a cell, moving so that each oxygen stays within its own tetrahedron of cations, in bulk HfO₂ that is strained across its polar axis, changing the strain along b"], "lab_check": "No measured wall energy, barrier or binding energy was found for HfO₂ or ZrO₂, so these values are unchecked. Of the first twelve 180° walls calculated in Hf₀.₅Zr₀.₅O₂, the main method's lowest is the one that is locally Pbca, which is the one that has been imaged (PMC8814215). That is a weak test, since earlier calculations agree. A preprint's line scans find more La at two of HfO₂'s walls than in the domains (arXiv:2603.15041), and our mark, set beforehand, was that La paired with a vacancy binds by over 0.05 eV at more than half of the walls. It does so at four of the six that were calculated, one of them by only 0.07 eV, and the other two give no binding, since the vacancy hops. That too is weak, as it tests only a sign, and our rule for telling a hop was settled after those runs.", "wall_energy_mJ_per_m2": {"r²SCAN+rVV10": 344.3, "r²SCAN": 318.3, "PBEsol": 320.0, "LDA": 351.8, "HSE06": 302.8}, "barrier_to_one_step_mJ_per_m2": {"r²SCAN+rVV10": 49.8, "r²SCAN": 24.5, "PBEsol": 47.6, "LDA": 88.7, "HSE06": 6.7}, "agreement": "The methods agree on the sign of the wall's energy, and span 14% of the largest value. The methods agree on the sign of the barrier, and span 92% of the largest value.", "frame": "The wall lies in the xy plane, with the domain A above it and B below, and a step moves it upwards, so that B grows. From the non-polar parent, A's cations are shifted against its anions towards +x, and B's towards −x, and at a 90° wall both towards +z as well. A row is a line of atoms along x.", "in_r²SCAN+rVV10": {"single_domain": {"lattice_Å": {"a": 5.231, "b": 5.168, "c": 4.995}, "tensile_stress_GPa": {"a": 3.2, "b": 11.3, "c": 0.0}, "change_of_polarisation_as_the_wall_passes_by_Berry_phases_µC_per_cm2": 99.9}, "expansion_across_the_wall_pm": 6, "offset_of_A's_cation_lattice_from_B's_along_x_and_y_pm": [-7, 0], "rows_across_the_wall": {"columns": "element, height above the wall (Å), shift along x (Å) from the middle of its four cations in the cubic parent", "rows": ["O -6.5 0.010", "O -6.5 0.011", "O -3.9 0.465", "O -3.9 0.497", "O -1.3 0.033", "O -1.3 -0.048", "O 1.3 -0.033", "O 1.3 0.048", "O 3.9 -0.465", "O 3.9 -0.497", "O 6.5 -0.010", "O 6.5 -0.011"]}, "bonds_and_charges": {"about": "An ion's neighbours are the counter-ions within 1.27 times the mean of its three shortest bonds.", "in_a_domain": {"Hf": {"ions_by_number_of_neighbours": {"7": 4}, "shortest_mean_longest_bond_Å": [2.054, 2.157, 2.253], "least_and_most_Bader_charge": [2.74, 2.74]}, "O": {"least_and_most_Bader_charge": [-1.37, -1.36]}}, "within_2.9_Å_of_the_wall": {"Hf": {"ions_by_number_of_neighbours": {"7": 4, "8": 2}, "shortest_mean_longest_bond_Å": [2.048, 2.191, 2.397], "least_and_most_Bader_charge": [2.74, 2.74]}, "O": {"least_and_most_Bader_charge": [-1.38, -1.36]}}, "the_same_at_the_top_of_the_step": {"Hf": {"ions_by_number_of_neighbours": {"6": 2, "7": 2}, "shortest_mean_longest_bond_Å": [2.031, 2.136, 2.325], "least_and_most_Bader_charge": [2.74, 2.74]}, "O": {"least_and_most_Bader_charge": [-1.38, -1.35]}}}, "step": {"wall's_area_in_the_cell_Å2": 26.1, "images'_energies_meV": [0, 38, 77, 81, 72, 81, 76, 34, 0], "share_of_the_step's_dipole_by_formal_charges": [0.0, 0.14, 0.26, 0.34, 0.51, 0.67, 0.76, 0.88, 1.0], "furthest_move": "O, by 0.76 Å", "order": "The cell's 4 moving rows go one after another.", "field_that_would_tilt_every_image_below_the_start_to_first_order_MV_per_cm": 3.5}}, "in_r²SCAN": {"lattice_Å": {"a": 5.246, "b": 5.181, "c": 5.011}, "tensile_stress_GPa": {"a": 3.0, "b": 11.2, "c": 0.0}, "change_of_polarisation_as_the_wall_passes_by_Berry_phases_µC_per_cm2": 95.7}, "in_PBEsol": {"lattice_Å": {"a": 5.228, "b": 5.168, "c": 4.992}, "tensile_stress_GPa": {"a": 3.0, "b": 10.7, "c": 0.0}, "change_of_polarisation_as_the_wall_passes_by_Berry_phases_µC_per_cm2": 100.6}, "band_edges": {"about": "On the k-mesh, with the potentials lined up in the middles of the domains.", "r²SCAN+rVV10": {"gap_of_a_single_domain_eV": 4.902, "gap_of_the_cell_with_walls_eV": 4.866, "shifts_of_its_valence_and_conduction_edges_eV": [0.04, 0.01]}, "HSE06": {"gap_of_a_single_domain_eV": 6.043, "gap_of_the_cell_with_walls_eV": 5.999, "shifts_of_its_valence_and_conduction_edges_eV": [0.04, 0.0]}}, "structure_in_r²SCAN+rVV10": {"about": "The atoms within 5.5 Å of the plane where the domains were joined, in Å.", "cell": [[4.995, 0.0, 0.0], [0.0, 5.231, 0.0], [0.0, -0.003, 56.966]], "atoms": ["Hf 0.037 0.149 -5.264", "Hf 2.534 2.467 -5.264", "O 1.773 0.740 -4.205", "O 4.270 1.876 -4.205", "O 1.805 3.344 -3.579", "O 4.302 4.503 -3.578", "Hf 0.081 2.746 -2.536", "Hf 2.578 -0.130 -2.535", "O 1.325 1.525 -1.341", "O 3.822 1.090 -1.341", "O 1.244 4.181 -1.240", "O 3.741 3.665 -1.240", "Hf 0.005 0.045 0.006", "Hf 2.503 2.569 0.005", "O 1.183 1.090 1.352", "O 3.680 1.524 1.352", "O 1.265 3.665 1.251", "O 3.762 4.180 1.251", "Hf -0.070 2.745 2.546", "Hf 2.427 -0.131 2.546", "O 0.736 1.875 4.216", "O 3.233 0.739 4.216", "O 0.703 4.502 3.589", "O 3.201 3.342 3.589", "Hf -0.026 0.148 5.275", "Hf 2.471 2.466 5.275"]}, "run_times": ["r²SCAN+rVV10 relaxation of the unit cell in our DFT code, with starts or steps proposed by the learned potential PET-MAD, and its Berry phases, 2 runs (12 atoms): 73 to 75 s each on 8 vCPUs (AMD EPYC).", "r²SCAN+rVV10 relaxations and elastic bands of a clean wall in our DFT code, with starts or steps proposed by the learned potential PET-MAD and a rough term for long-range fields (132 atoms): 4,184 s on 16 vCPUs (Intel Xeon).", "r²SCAN+rVV10 single points in our DFT code, with a search for lower electronic states (132 atoms): 823 s on 16 vCPUs (AMD EPYC 9R45).", "LDA relaxation of the unit cell in our DFT code, with starts or steps proposed by the learned potential PET-MAD, and its Berry phases, 2 runs (12 atoms): 55 to 109 s each on 8 vCPUs (AMD EPYC, Intel Xeon).", "LDA single points in our DFT code, with a search for lower electronic states (132 atoms): 985 s on 16 vCPUs (Intel Xeon).", "HSE06 relaxation of the unit cell in our DFT code, with starts or steps proposed by the learned potential PET-MAD, 2 runs (12 atoms): 63 to 84 s each on 8 vCPUs (AMD EPYC, Intel Xeon).", "HSE06 single points in our DFT code, with a search for lower electronic states (132 atoms): 163 s on one H100.", "r²SCAN relaxation of the unit cell in our DFT code, with starts or steps proposed by the learned potential PET-MAD, and its Berry phases, 2 runs (12 atoms): 61 to 62 s each on 8 vCPUs (AMD EPYC).", "r²SCAN relaxations and elastic bands of a clean wall in our DFT code, with starts or steps proposed by the learned potential PET-MAD and a rough term for long-range fields (132 atoms): 6,435 s on 16 vCPUs (AMD EPYC).", "r²SCAN single points in our DFT code, with a search for lower electronic states (132 atoms): 2,870 s on 16 vCPUs (Intel Xeon).", "PBEsol relaxation of the unit cell in our DFT code, with starts or steps proposed by the learned potential PET-MAD, and its Berry phases, 2 runs (12 atoms): 63 to 90 s each on 8 vCPUs (AMD EPYC).", "PBEsol relaxations and elastic bands of a clean wall in our DFT code, with starts or steps proposed by the learned potential PET-MAD and a rough term for long-range fields (132 atoms): 6,308 s on 16 vCPUs (Intel Xeon).", "PBEsol single points in our DFT code, with a search for lower electronic states (132 atoms): 523 s on 16 vCPUs (Intel Xeon)."]}